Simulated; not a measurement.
{"formula": "Ba2B2O5", "space_group": "P2_1/c", "property": "lattice thermal conductivity", "of": {"temperature_K": 300}, "method": {"name": "the phonons' Boltzmann equation with three-phonon, four-phonon and isotope scattering, and wave-like tunnelling between branches, on forces from r²SCAN", "program": "The DFT code, phono3py 4.13 and FourPhonon 1.3, with our own scripts for the force constants", "known_error": "In our test of r²SCAN near 300 K on 7 crystals with such strongly damped phonons, it was typically a factor of 1.4 from the measured value, and mostly too low."}, "notes": ["The crystal is taken as perfectly ordered, and any mixing of its elements on one kind of site, as in a solid solution, would usually lower the conductivity, and greatly if their masses differ widely.", "The conductivity is a mean over directions, for the perfect lattice as it is at 0 K, whether or not that survives to this temperature.", "The force constants were fitted to the forces in 70 randomly displaced supercells, with Born charges found by perturbation theory with r²SCAN.", "The strongest bonds set the cubic forces' share, which says little of a loosely held atom.", "The carriers' medians are weighted by the heat that each mode carries, and that of the free path needn't be the product of the other two. These medians follow whichever modes still carry the heat, so more scattering can raise them.", "Branches are counted from the lowest at each wavevector.", "The phonons' mesh has 135 wavevectors, and a listed mode's share of the heat is that of all its equivalent wavevectors together. The modes nearest Γ also stand for the longer waves that the mesh misses, so their shares, and those of the lowest frequencies, depend on the mesh. The four-phonon rates are sampled at random, so the lifetime and share of a mode that is scattered mostly that way can be far off.", "Tunnelling between branches is in the conductivity, and is left out of the shares of the heat and of the medians.", "An element's sites are numbered in the order in which the structure lists them.", "Wavevectors q are in the reciprocal axes of the conventional cell.", "The remaining notes are on the crystal's structure and ground state.", "The gap in r²SCAN is typically 20 to 30% too narrow, by our tests."], "caution": "Some of these results are doubtful; see the notes after them.", "structure": {"cell": {"a": 8.467, "b": 5.517, "c": 12.229, "beta": 92.04}, "sites": [["Ba", "4e", 0.1164, 0.0337, 0.3661], ["Ba", "4e", 0.3793, 0.5761, 0.1531], ["B", "4e", 0.1604, 0.0334, 0.079], ["B", "4e", 0.3354, 0.5598, 0.4048], ["O", "4e", 0.1056, 0.6103, 0.6598], ["O", "4e", 0.1483, 0.2222, 0.5731], ["O", "4e", 0.2433, 0.6033, 0.4982], ["O", "4e", 0.3555, 0.1615, 0.8603], ["O", "4e", 0.3904, 0.7329, 0.8586]], "relaxed_in": "r²SCAN", "starting_structure": "a calculated one from the Materials Project"}, "values": {"conductivity_W_per_m_K": 1.6, "conductivity_by_axis_W_per_m_K": {"a": 1.9, "b": 1.5, "c": 1.3}, "principal_conductivities_W_per_m_K": [1.2, 1.5, 2.0], "isotopically_pure_conductivity_W_per_m_K": 1.6, "conductivity_in_100_nm_grains_W_per_m_K": 1.2, "conductivity_by_axis_within_one_100_nm_grain_W_per_m_K": {"a": 1.4, "b": 1.2, "c": 1.0}, "frequency_below_which_heat_is_carried_in_100_nm_grains_cm-1": {"50%": 40, "90%": 108}, "percent_of_heat_by_the_lowest_three_branches_in_100_nm_grains": 58, "lattice_thermal_diffusivity_mm2_per_s": 0.87, "isochoric_heat_capacity_MJ_per_m3_K": 1.78, "heat_carriers": {"median_free_path_nm": 25, "median_speed_km_per_s": 2.2, "median_lifetime_ps": 10, "percent_of_heat_capacity_that_carries_half_the_heat": 0.54}, "frequency_below_which_heat_is_carried_cm-1": {"50%": 36, "90%": 94}, "percent_of_heat_by_frequency_cm-1": {"0 to 20": 17, "20 to 40": 45, "40 to 60": 18, "60 to 80": 7, "80 to 100": 4, "100 to 120": 3, "120 to 140": 1, "over 140": 4}, "percent_of_heat_by_branch": {"1": 27, "2": 25, "3": 14, "4": 3, "5": 6, "6": 4, "7 to 108": 20}, "modes_that_carry_the_most_heat": [{"branch": 3, "at": "q = (1/5, 0, 0)", "equivalent_wavevectors": 2, "frequency_cm-1": 36, "speed_km_per_s": 4.4, "lifetime_ps": 22, "percent_of_heat": 6.9}, {"branch": 2, "at": "q = (0, 0, 1/3)", "equivalent_wavevectors": 2, "frequency_cm-1": 19, "speed_km_per_s": 2.4, "lifetime_ps": 42, "percent_of_heat": 4.9}, {"branch": 1, "at": "q = (1/5, 0, 0)", "equivalent_wavevectors": 2, "frequency_cm-1": 18, "speed_km_per_s": 2.5, "lifetime_ps": 46, "percent_of_heat": 4.7}, {"branch": 2, "at": "q = (1/5, 1/9, 0)", "equivalent_wavevectors": 4, "frequency_cm-1": 24, "speed_km_per_s": 2.3, "lifetime_ps": 25, "percent_of_heat": 3.4}, {"branch": 3, "at": "q = (0, 1/9, 0)", "equivalent_wavevectors": 2, "frequency_cm-1": 35, "speed_km_per_s": 4.8, "lifetime_ps": 11, "percent_of_heat": 3.3}, {"branch": 1, "at": "q = (1/5, 1/9, 0)", "equivalent_wavevectors": 4, "frequency_cm-1": 22, "speed_km_per_s": 2.0, "lifetime_ps": 28, "percent_of_heat": 3.1}, {"branch": 1, "at": "q = (0, 1/9, 1/3)", "equivalent_wavevectors": 4, "frequency_cm-1": 24, "speed_km_per_s": 2.2, "lifetime_ps": 21, "percent_of_heat": 3.0}, {"branch": 2, "at": "q = (1/5, 0, 0)", "equivalent_wavevectors": 2, "frequency_cm-1": 20, "speed_km_per_s": 2.5, "lifetime_ps": 26, "percent_of_heat": 2.7}], "heat_capacity_weighted_anharmonic_linewidth_percent_of_frequency": 4.5, "cubic_forces_at_classical_thermal_displacements_percent_of_harmonic": 14, "four_phonon_percent_of_heat_carrying_phonons_scattering": 17, "tunnelling_percent_of_conductivity": 21}, "ground_state": {"method": "r²SCAN", "program": "dft", "energy_above_hull_meV_per_atom": 4, "magnetic_order": "none"}, "notes_on_the_results": {"notes": ["The direction of the lowest principal value lies 18° from the normal to a and b.", "The conductivity would be 18% higher without four-phonon scattering, and unchanged in the relaxation-time approximation.", "Our own correction for the longest sound waves, which phono3py's mesh samples poorly, gives 17% of the conductivity.", "The grains' walls are taken to scatter every phonon. The conductivity in grains includes 0.33 W/(m K) of tunnelling, which was calculated again with the walls' scattering added to the modes' widths. The values by axis within one grain include tunnelling.", "Tunnelling isn't calculated again for the mean values without four-phonon scattering and with one isotope of each element, but is held at 0.33 W/(m K).", "By the fitted force constants, the lowest optical mode at Γ is 43 cm⁻¹, moving the atoms mostly along b, with 78% of its kinetic energy on Ba (47% on Ba2 and 31% on Ba1) and 20% on O; and the lowest mode of the waves that double the cell, at q = (0, 0, 1/2), is 23 cm⁻¹, with 75% of its kinetic energy on Ba (38% on Ba1 and 37% on Ba2) and 20% on O. Under 40 cm⁻¹ the fit can be off by tens of cm⁻¹, and can hide a weak instability. A mode can be low because its atoms are heavy, so these shares needn't show which atom is held most loosely.", "At 300 K its phonons are strongly damped. Heat then also shifts their frequencies, which is left out, and can change the value by a third or more.", "A separate calculation of its harmonic spectrum, by frozen waves, found no imaginary mode at its own wavevectors."]}, "run_times": {"this_property": ["Drawing of randomly displaced supercells: 4 s on 4 vCPUs (AMD EPYC).", "r²SCAN single point, 74 runs: from 8 s (108 atoms, 2 k-points) to 44 s (180 atoms, 4 k-points) on 16 vCPUs, summing to 22 min.", "r²SCAN DFPT permittivity and Born charges with their ground state (36 atoms, 18 k-points, further k-points of its own for the field's response): 33 s on 16 vCPUs (AMD EPYC).", "phono3py and FourPhonon, phonon Boltzmann transport with three-phonon scattering and randomly sampled four-phonon processes, after a fit of force constants to given forces (36 atoms, 135 three-phonon q-points): 13 min on 16 vCPUs (AMD EPYC).", "Together these used 9.6 vCPU-hours."]}}